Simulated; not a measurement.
{"formula": "Ca2Au7Sn", "space_group": "P-4m2", "property": "optical response and colour of a metal", "method": {"name": "r²SCAN", "program": "dft", "known_error": "In our tests on 21 metals, its reflectance near 633 nm missed the measured one by 4 percentage points in the median, but by 19 to 28 in copper, TiN and AuAl₂, and in an earlier test by 38 in VN."}, "notes": ["The spectrum is that of independent particles, without local fields or spin–orbit coupling. The free electrons' damping isn't calculated, but taken as 0.1 eV. The transitions between bands are smeared by 0.1 eV, and their lifetimes, which would smooth peaks and dips, are left out.", "A reflectance is a flat surface's at normal incidence, and the colour is that of its mirror reflection in daylight. They and ε are means over polarisations. The film is free-standing and has that mean ε, and the sunlight is AM1.5G. The sphere is far smaller than the wavelength, and a value for a range is a mean over photon energy. The dip is the lowest clear local minimum from 390 to 750 nm, and its place is only rough.", "r²SCAN puts the filled d bands of Au too high, so any transitions from them begin too low, in a true metal by some tenths of an eV.", "The lowest plasmon is taken as the first energy at which ε₁ rises through zero with an ε₂ under 2, or under 5 if that zero is sharp. The strongest peak of energy loss can lie far higher. Over 8 eV ε₁ often grazes zero, so the plasmon can be many eV wide, and another zero could have counted. Its energy hasn't been tested against measurement."], "values": {"unscreened_plasma_energy_of_free_electrons_eV": 4.44, "least_unscreened_plasma_energy_over_polarisations_eV": 4.22, "polarisation_of_plasmon_and_onset": "none, as they are those of the mean ε", "lowest_plasmon_eV": 9.9, "interband_onset_eV": null, "reflectance_percent": {"450 nm": 43, "550 nm": 58, "633 nm": 66, "650 nm": 66}, "permittivity_at_633_nm": {"ε1": -9.5, "ε2": 12}, "dip_in_reflectance": {"wavelength_nm": 420, "reflectance_percent": 40}, "interband_ε2": {"0.5 eV": 106, "0.75 eV": 76, "1 eV": 37, "1.25 eV": 23, "1.5 eV": 18, "2 eV": 11, "3 eV": 8.2, "5 eV": 5.5}, "plasmonic_quality_−ε1/ε2_at_633_nm": 0.79, "colour_CIELAB": {"L*": 81, "a*": 1, "b*": 15, "C*": 15}, "sunlight_absorbed_by_an_opaque_piece_percent": 33, "daylight_through_a_10_nm_film_percent": 40, "width_of_hyperbolic_range_eV": 0.0, "absorption_of_a_small_sphere_in_water_um2_per_um3": {"400 to 700 nm": 28, "700 to 1350 nm": 4.3}, "mean_interband_ε2_from_800_to_2500_nm": 47}, "structure": {"cell": {"a": 4.049, "c": 13.296}, "sites": [["Ca", "2g", 0, 0.5, 0.2424], ["Au", "1a", 0, 0, 0], ["Au", "1b", 0.5, 0.5, 0], ["Au", "1c", 0.5, 0.5, 0.5], ["Au", "2g", 0, 0.5, 0.6527], ["Au", "2g", 0, 0.5, 0.8521], ["Sn", "1d", 0, 0, 0.5]], "relaxed_in": "r²SCAN", "starting_structure": "a calculated one from the Alexandria database"}, "ground_state": {"method": "r²SCAN", "program": "dft", "energy_above_hull_meV_per_atom": 45, "magnetic_order": "none"}, "notes_on_the_results": {"notes": ["The free electrons' plasma energy is 4.44 eV (4.5 across c and 4.2 along c). The mean ε₁ first rises through zero at 7.99 eV, but with an ε₂ of 2.6 that is too damped to count as a plasmon. With such a loss a zero counts only if its width is under a fifth of its energy, and this one's width is 4.89 eV. The lowest zero that is sharp, or has little loss, is the plasmon at 9.90 eV.", "Up to 8 eV, the mean ε₂ of the transitions between bands has a local peak of 9.2 at 3.2 eV. It is already over 1 at 0.3 eV, the lowest energy that is looked at, so no onset is given. A clear window, in which it stays under 1 just above the plasmon, is looked for only where the plasmon lies under 5 eV.", "The absorption of a small sphere of it in water has no strong, clear peak between 0.5 and 5 eV, but rises to 83 μm² per μm³ by 5 eV. The sphere's plasmon needs ε₁ near −3.5 and a small ε₂.", "From 7.70 eV to 8 eV, the highest that is looked at, ε₁ is negative for one polarisation and positive for another. But to count as hyperbolic it has to be larger in size than ε₂ in both, and no such range is 0.05 eV wide. Within that stretch it comes nearest at 7.99 eV, where ε is 0.19 + 2.7i across c and −0.39 + 2.5i along c."]}, "run_times": {"this_property": ["r²SCAN single point with independent-particle optics (10 atoms, 288 k-points, 157 bands, k·p interpolation between the k-points): 1.9 min on 4 vCPUs (AMD EPYC)."]}}